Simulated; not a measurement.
{"material": "A free film of β (C2/m) Ga2O3 with (001) faces, 6 layers of cations thick, in a 2×1 cell, at its crystal's own lattice, with 2 × (O replaced by 2 F) on each face of the cell", "series": ["A free film of β (C2/m) Ga2O3 with (001) faces, 6 layers of cations thick, in a 2×1 cell, at its crystal's own lattice, with both faces ended alike. What changes is the ending.", "A free film of β (C2/m) Ga2O3 with (001) faces, 6 layers of cations thick, in a 2×1 cell, at its crystal's own lattice, with n × (O replaced by 2 F) on each face of the cell. What changes is the number n."], "method": "Plane-wave PAW DFT in VASP 6.6.1, with static nuclei and a 600 eV cutoff, on a neutral periodic film of Ga24O32F8 with 14 Å of vacuum and a dipole correction. It was cut from the crystal's r²SCAN+rVV10 structure (indexed on a cell of 12.246, 3.042 and 5.813 Å at 90.0°, 103.8° and 90.0°), with a face of 6.084 × 6.309 Å at 76.0°. Energies are on a 3×3 k-mesh. Levels are on a 3×4 one with Γ, which can miss a band's edge, and so are HSE06's energies, as differences from r²SCAN+rVV10's. One-shot HSE06 is HSE06's energy and levels on r²SCAN+rVV10's orbitals, without self-consistency. There is no vibrational energy, substrate or electrode. The learned potential PET-MAD, with an electrostatic term of ours, relaxed 692 arrangements of a face on 2 cuts of the crystal, with the inside held, and then 16 whole films. With its steps, r²SCAN+rVV10 relaxed 2 structures, and this is the lowest that keeps the phase. The others ended +1.21 eV from it. No larger cell was searched, and no other phase unless the film fell into it. Its cations were cut only as they can be in the face's smallest cell. Every atom was free, with no symmetry. The other functionals' values are single points on that structure and on its crystal's. By our own marks, a film keeps its phase if at most a twentieth of its middle layers' bonds break, as few are new, and as vectors they lie within 0.35 Å of the crystal's on average. A bond that moves by over 1.2 Å counts as broken.", "known_errors": ["We have no measured energy for this sort of ending.", "The crystals' ionisation energies in HSE06, one-shot or self-consistent, against 9 from photoemission on oxides and GaN: 7% off on average (our mark is 10%), and 3 are too large in size; the changes between them are 71% off (mark 50%), and 24 of 27 go the right way. This missed our marks.", "A search with twice the effort, from another seed, found a lower form, by over 0.02 J/m², in 3 of 34 films with an ending or moved ions that keep their phase. The largest gain was 0.09 J/m², or 8% of their mean surface energy.", "The records give the forms so found, but a film with no such start may have missed as much.", "In PBEsol, Quantum ESPRESSO's energies for each area differ from VASP's by 1.1% on average, in 82 of our bare films.", "On average over the 11 of our bare Ga2O3 films that had both, one-shot HSE06 differs from self-consistent HSE06 by 0.3% in the energy for each area, +0.09 eV (+1.2%) in the ionisation energy and +0.02 eV (+0.5%) in the gap."], "thickness_at_the_crystal's_density_nm": 1.69, "r²SCAN+rVV10_phase": "Of the 56 bonds that its middle has as cut, it has broken 0, and it has made 0 new. As vectors they lie 0.00 Å from the crystal's. The coordination there is 4.9. So it keeps its phase.", "energies": {"about": "The film's energy over that of its crystal and the gases, for the area of its two faces, so it's their mean. The cell takes up 8 HF and gives off 4 H2O, as free molecules at 0 K.", "surface_energy_J_per_m2": {"r²SCAN+rVV10": -0.44, "r²SCAN": -0.601, "PBEsol": -0.453, "LDA": -0.512, "one-shot HSE06": -0.563}, "the_compound's_usual_phase": "β (C2/m)", "the_film's_energy_over_that_phase's_crystal_and_the_gases_meV_per_cation": {"r²SCAN+rVV10": -85.3, "r²SCAN": -116.4, "PBEsol": -87.7, "LDA": -99.3, "one-shot HSE06": -109.1}, "coverage": "5.37 × (O replaced by 2 F) per nm²", "energy_of_the_change_from_the_bare_film_eV": {"for": "each (O replaced by 2 F)", "r²SCAN+rVV10": -2.364, "r²SCAN": -2.279, "PBEsol": -1.958, "LDA": -2.279, "one-shot HSE06": -2.013, "methods_agree_on_the_sign": "yes"}}, "r²SCAN+rVV10_stress": {"about": "The film's stress beyond its crystal's, as the mean of its two faces. It's positive where a face would shrink, and x is along the cell's first axis.", "surface_stress_N_per_m": {"xx": 0.37, "yy": -1.02, "xy": 0.01}}, "levels_eV": {"the_top's_vacuum_over_the_bottom's": {"r²SCAN+rVV10": 0.0, "r²SCAN": 0.0, "PBEsol": 0.0, "LDA": 0.0}, "about_the_edges": "Against the vacuum beside each face. The film's own edges are its last filled and first empty levels, wherever in the film they lie. The crystal's edges are those of the bulk, placed by the mean potential at the middle layers' cations, so they leave out surface states and confinement.", "the_film's_own_edges": {"r²SCAN+rVV10": {"top": {"ionisation_energy": 8.99, "electron_affinity": 5.77}, "bottom": {"ionisation_energy": 8.99, "electron_affinity": 5.77}, "gap": 3.22}, "one-shot HSE06": {"top": {"ionisation_energy": 9.84, "electron_affinity": 5.44}, "bottom": {"ionisation_energy": 9.84, "electron_affinity": 5.44}, "gap": 4.4}}, "the_crystal's_edges": {"r²SCAN+rVV10": {"top": {"ionisation_energy": 8.98, "electron_affinity": 6.04}, "bottom": {"ionisation_energy": 8.98, "electron_affinity": 6.04}, "gap": 2.94}, "one-shot HSE06": {"top": {"ionisation_energy": 9.83, "electron_affinity": 5.71}, "bottom": {"ionisation_energy": 9.83, "electron_affinity": 5.71}, "gap": 4.12}}, "change_in_the_crystal's_ionisation_energy_from_the_bare_film_as_the_faces'_mean": {"r²SCAN+rVV10": 0.51, "one-shot HSE06": 0.51, "methods_agree_on_the_sign": "yes"}}, "r²SCAN+rVV10_structure": {"about": "Coordinations are Hoppe's effective ones, with their weighted bond lengths. An anion's charge is Bader's, with its hydrogens'. A face's anions are those down to 1.2 Å under its outer layer of cations.", "space_group_within_0.05_A": "C2/m", "its_cut_leaves_two_like_faces": true, "the_crystal": {"coordination": 4.9, "bond_A": 1.931, "bader_charge_e": 1.95, "anions": ["8 O on 3 cations at 1.89 Å, -1.30 e", "4 O on 4 cations at 2.01 Å, -1.31 e"]}, "layers_of_cations_from_the_top": {"coordination": [5.0, 4.9, 4.9, 4.9, 4.9, 5.0], "bond_A": [1.902, 1.929, 1.93, 1.93, 1.929, 1.902], "bader_charge_e": [2.03, 1.95, 1.95, 1.95, 1.95, 2.03]}, "spacings_between_them_A": [2.945, 2.71, 2.928, 2.71, 2.946], "their_changes_from_the_crystal's_percent": [0.5, -0.2, -0.1, -0.2, 0.5], "each_face's_anions_and_any_foreign_ones_inside": {"top": ["4 F on 2 cations at 1.92 Å, -0.73 e", "4 O on 3 cations at 1.89 Å, -1.29 e"], "bottom": ["4 F on 2 cations at 1.92 Å, -0.73 e", "4 O on 3 cations at 1.89 Å, -1.29 e"]}, "cell_A": [[6.084, 0.0, 0.0], [1.521, 6.123, 0.0], [0.0, 0.0, 31.3]], "fractional_positions": {"F": "0.6571 0.3720 0.7768; 0.1571 0.3720 0.7768; 0.4922 0.0311 0.7542; 0.9922 0.0311 0.7542; 0.3298 0.6806 0.2458; 0.8298 0.6806 0.2458; 0.6653 0.3397 0.2232; 0.1653 0.3397 0.2232", "Ga": "0.4155 0.3385 0.7382; 0.9155 0.3385 0.7382; 0.0500 0.8002 0.7168; 0.5500 0.8002 0.7168; 0.6616 0.3542 0.6434; 0.1616 0.3542 0.6434; 0.7929 0.8286 0.6234; 0.2929 0.8286 0.6234; 0.9727 0.1094 0.5567; 0.4727 0.1094 0.5567; 0.1038 0.5840 0.5369; 0.6038 0.5840 0.5369; 0.7179 0.1286 0.4631; 0.2179 0.1286 0.4631; 0.3491 0.6033 0.4433; 0.8491 0.6033 0.4433; 0.0289 0.8840 0.3767; 0.5289 0.8840 0.3767; 0.6605 0.3581 0.3566; 0.1605 0.3581 0.3566; 0.7723 0.9116 0.2832; 0.2723 0.9116 0.2832; 0.4070 0.3731 0.2618; 0.9070 0.3731 0.2618", "O": "0.8370 0.6524 0.7298; 0.3370 0.6524 0.7298; 0.6795 0.2823 0.7000; 0.1795 0.2823 0.7000; 0.0287 0.8855 0.6607; 0.5287 0.8855 0.6607; 0.8707 0.5178 0.6341; 0.3707 0.5178 0.6341; 0.7158 0.1367 0.6014; 0.2158 0.1367 0.6014; 0.0496 0.8013 0.5788; 0.5496 0.8013 0.5788; 0.8946 0.4210 0.5461; 0.3946 0.4210 0.5461; 0.2376 0.0496 0.5197; 0.7376 0.0496 0.5197; 0.0842 0.6630 0.4803; 0.5842 0.6630 0.4803; 0.9271 0.2917 0.4540; 0.4271 0.2917 0.4540; 0.2721 0.9113 0.4212; 0.7721 0.9113 0.4212; 0.6059 0.5758 0.3986; 0.1059 0.5758 0.3986; 0.4513 0.1946 0.3660; 0.9513 0.1946 0.3660; 0.7932 0.8268 0.3394; 0.2932 0.8268 0.3394; 0.6429 0.4294 0.3000; 0.1429 0.4294 0.3000; 0.4853 0.0593 0.2702; 0.9853 0.0593 0.2702"}}, "notes_on_the_results": {"doubts": ["It lies on another cut of the crystal than the one that breaks the fewest bonds, on which it ended higher or left its phase. Like films may lie on either cut, and a difference between them can be mainly due to that."]}, "run_times": ["a crystal's r²SCAN+rVV10 relaxation in VASP, with steps from PET-MAD (10 atoms): 616 s on 16 vCPUs (AMD EPYC).", "a search of the faces with the learned potential PET-MAD, 7 runs (30 to 64 atoms): 86 to 194 s each on 16 vCPUs (AMD EPYC).", "a film's r²SCAN+rVV10 relaxation in VASP, with steps from PET-MAD, 4 runs (30 atoms): 316 to 774 s each on 16 vCPUs (AMD EPYC, Intel Xeon).", "a film's r²SCAN+rVV10 relaxation in VASP, with steps from PET-MAD, 2 runs (64 atoms): 653 to 926 s each on 32 vCPUs (AMD EPYC, Intel Xeon).", "relaxations with the learned potential PET-MAD, 5 runs (30 to 64 atoms): 16 to 52 s each on 8 vCPUs (AMD EPYC, Intel Xeon).", "a film's single points in VASP, in r²SCAN+rVV10, r²SCAN, PBEsol and the LDA, with Bader's charges by critic2 (64 atoms): 2,783 s on 32 vCPUs (Intel Xeon).", "a film's one-shot HSE06 single point in VASP, after one in r²SCAN+rVV10 (64 atoms): 1,107 s on 32 vCPUs (AMD EPYC).", "a crystal's single points in VASP, in r²SCAN+rVV10, r²SCAN, PBEsol and the LDA, with Bader's charges by critic2, 2 runs (10 to 20 atoms): 281 to 655 s each on 16 vCPUs (AMD EPYC, Intel Xeon).", "a crystal's one-shot HSE06 single point in VASP, after one in r²SCAN+rVV10, 3 runs (10 to 20 atoms): 401 to 800 s each on 16 vCPUs (AMD EPYC).", "a film's single points in VASP, in r²SCAN+rVV10, r²SCAN, PBEsol and the LDA, with Bader's charges by critic2 (30 atoms): 1,220 s on 16 vCPUs (Intel Xeon).", "a film's one-shot HSE06 single point in VASP, after one in r²SCAN+rVV10 (30 atoms): 635 s on 16 vCPUs (AMD EPYC).", "a crystal's single points in VASP, in r²SCAN+rVV10, r²SCAN, PBEsol and the LDA, with Bader's charges by critic2 (10 atoms): 252 s on 8 vCPUs (AMD EPYC).", "a molecule's r²SCAN+rVV10 relaxation in VASP, and its single points in the other functionals, 2 runs (2 to 3 atoms): 457 to 496 s each on 16 vCPUs (AMD EPYC)."]}